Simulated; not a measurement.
{"formula": "Co2PaUO8", "space_group": "I-4m2", "property": "magnetocrystalline anisotropy and orbital moments", "method": {"name": "r²SCAN with spin–orbit coupling", "program": "dft", "known_error": "On insulators with first-row d³ or high-spin d⁵ ions in our tests, it missed the measured anisotropy by up to 0.35 meV per magnetic atom."}, "notes": ["These values belong to the calculated collinear order, which may well not be the real one, and another order would have others.", "The finest k-mesh has 864 points, with a smearing of 0.1 eV.", "The remaining notes are on the crystal's structure and ground state.", "Few compounds of Pa have been made, so a missing competing phase is likelier than usual.", "In our tests on oxides, the gap in r²SCAN with a U missed measured ones by 0.5 eV on average, and was about as often too wide as too narrow.", "r²SCAN+U can choose the wrong magnetic order, or give one to a crystal that really has none."], "caution": "Some of these results are doubtful; see the notes after them.", "values": {}, "structure": {"cell": {"a": 6.794, "c": 6.834}, "sites": [["Co", "2a", 0, 0, 0], ["Co", "2c", 0, 0.5, 0.25], ["Pa", "2b", 0, 0, 0.5], ["U", "2d", 0, 0.5, 0.75], ["O", "8i", 0.2005, 0, 0.2021], ["O", "8i", 0.3121, 0, 0.5562]], "relaxed_in": "r²SCAN+U (U = 2.3 eV on Co and 1 eV on uranium)", "starting_structure": "a calculated one from the Alexandria database"}, "ground_state": {"method": "r²SCAN+U", "program": "dft", "energy_above_hull_meV_per_atom": 101, "magnetic_order": "ferrimagnetic"}, "notes_on_the_results": {"notes": ["None of the figures below is given as a value, since r²SCAN loses the gap that the crystal has in its ground state.", "The anisotropy is from self-consistent runs with spin–orbit coupling, which is too strong in a 5f shell for second variation. In r²SCAN, without the coupling, the spin moments within atomic spheres are Co1 −2.41, Co2 2.76, Pa 0.08, U −0.12, O1 −0.04, O2 0.18 μB. This calculation leaves out the U, so its moments and gap differ from the ground state's. The net spin moment gives μ₀M = 0.07 T.", "The spins come out lying in the plane at right angles to c. Along c they cost 1.04 meV per magnetic atom more, so K = −2.12 MJ/m³.", "In the calculated order, spins are opposed in all of the Co1–Co2 pairs at 3.80 Å. An element's sites are numbered as they come in the structure. The real crystal's pattern can be another."]}, "run_times": {"this_property": ["r²SCAN single point with force-theorem magnetic anisotropy (12 atoms, 4×4×4 k-mesh, spin-polarised): 72 s on 4 vCPUs (Intel Xeon).", "r²SCAN single point with force-theorem magnetic anisotropy (12 atoms, 256 k-points, spin-polarised): 80 s on 16 vCPUs (Intel Xeon).", "pymatgen, Ewald sums of magnetic dipoles: 1 s on 4 vCPUs (AMD EPYC).", "r²SCAN+SOC single point, 6 runs (12 atoms): from 3.1 min (256 k-points) to 13 min (864 k-points) on 16 vCPUs (Intel Xeon), summing to 44 min.", "Together these used 12 vCPU-hours."]}}